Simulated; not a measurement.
{"material": "amorphous Zr₆₂Nb₃₁Zn₇ oxide", "family": "optical oxide films and glasses", "design": {"base": "Zr", "second": "Zn", "second_percent": 7, "third": "Nb", "third_percent": 31, "fourth": null, "fourth_percent": 0}, "nominal_atomic_percent": {"Nb": 10.05, "O": 67.59, "Zn": 2.27, "Zr": 20.1}, "method": "One cell of this glass, which learned potentials quenched from the melt and DFT then relaxed. One cell's values scatter about the glass's. Springs kept the hot anions from pairing. So fast a quench leaves more disorder than a real glass has, and the composition may really crystallise or unmix. VASP then calculated the cells in r²SCAN+rVV10 at one k-point, without spin. A cell counts as relaxed if no force is over 0.15 eV/Å. A learned potential proposes how the ions follow a strain or a field, and directions in which it slides are pinned. That can leave one cell's modulus a fifth too high. The moduli are Voigt's averages, an upper bound. Neighbours are counted within 1.32 times the cation's usual distance to its three nearest anions, and their means are over the cations. The mean bond length averages each kind of bond's median. The formation energy is from the elements' crystals and molecules, whose runs had their own cutoff and k-meshes, with no correction. The electrons' responses are plain r²SCAN's. The spectrum is of independent electrons on a finer mesh, with the empty bands raised by HSE06's shift. Tauc's line is fitted where α is 30,000 to 200,000 per cm, and no gap is given where it ends well below the cells' lowest transitions. The index is at 633 nm, from ε∞ in a finite field, with that spectrum's dispersion.", "check_against_measurements": {"summary": "Against measurements on dense films and bulk glasses of oxides and oxynitrides, this method's mean error, and its root-mean-square error in a change, were: density 1% low and 5% (45 cases); Young's modulus 18% low and 21% (29 cases); index 1% high and 3% (34 cases); dielectric constant κ 3% low and 37% (76 cases); Tauc gap 13% low and 23% (31 cases, and 1 with no value). Over amorphous materials of all sorts, they were 1% high and 2% for 50 bond lengths, and 1% high and 13% for 53 coordination numbers. No formation energy or thermal conductivity was compared.", "properties": {"density": {"bar": "met", "least_change_taken_as_resolved": "12%"}, "Young's modulus": {"bar": "missed, with an error in a change of 21% (23% among films), against a bar of 11% and 64% for predicting no change", "least_change_taken_as_resolved": "26%"}, "refractive index": {"bar": "missed, with an error in a change of 4.1% among films, against a bar of 3.5% and 19% for predicting no change", "least_change_taken_as_resolved": "7%"}, "dielectric constant κ": {"bar": "missed, with an error in a change of 37% (45% among films), against a bar of 15% and 90% for predicting no change", "least_change_taken_as_resolved": "57%"}, "Tauc gap": {"bar": "missed, with an error in a change of 23%, against a bar of 9% and 39% for predicting no change", "least_change_taken_as_resolved": "26%"}, "mean bond length": {"bar": "missed, with an error in a change of 2.7% among films, against a bar of 2% and 22% for predicting no change", "least_change_taken_as_resolved": "4%"}, "mean coordination number": {"bar": "missed, with an error in a change of 13% (15% among films), against a bar of 10% and 69% for predicting no change", "least_change_taken_as_resolved": "17%"}}}, "known_limit": "In the comparison with measurements, five of nine films with much La or Zr had a calculated κ of 1.6 to 1.8 times the measured one, though two of LaLuO₃ had a third too little. So a rise in κ that comes from adding either may not be real.", "atoms_in_the_cell": {"Nb": 10, "O": 67, "Zn": 2, "Zr": 20}, "density_g_per_cm3": 5.155, "youngs_modulus_gpa": 126.006, "mean_coordination": 6.094, "mean_bond_length_angstrom": 2.078, "formation_energy_ev_per_atom": -3.308, "static_dielectric_constant": 22.111, "refractive_index": 2.178, "tauc_gap_ev": 4.696, "bulk_modulus_gpa": 118.918, "shear_modulus_gpa": 47.607, "electronic_dielectric_constant": 4.554, "hse06_gap_between_levels_at_gamma_ev": 4.793, "failures": [], "structure_from_the_learned_potential": {"cubic_cell_side_angstrom": 10.881, "positions_angstrom": {"Nb": [[9.059, 10.282, 2.02], [3.199, 0.162, 0.615], [3.593, 3.756, 9.306], [2.725, 3.844, 4.274], [3.906, 8.329, 3.997], [9.812, 5.316, 2.134], [0.079, 3.076, 8.853], [2.988, 8.04, 10.214], [8.128, 5.741, 5.334], [6.224, 1.327, 6.63]], "O": [[6.027, 8.729, 3.942], [6.479, 2.995, 7.322], [10.246, 6.986, 0.819], [1.048, 10.852, 5.773], [1.855, 0.775, 1.923], [6.201, 1.942, 4.444], [10.27, 9.576, 0.676], [2.239, 8.104, 3.267], [6.104, 5.985, 4.673], [2.147, 9.325, 0.681], [0.068, 9.644, 3.29], [0.275, 4.614, 0.852], [7.993, 0.934, 5.948], [4.343, 6.87, 10.626], [5.812, 0.658, 8.424], [9.224, 7.506, 9.339], [2.575, 1.677, 4.581], [7.165, 2.928, 2.31], [7.626, 2.565, 9.986], [7.054, 7.591, 0.731], [9.814, 4.738, 9.034], [9.761, 3.809, 3.221], [5.673, 5.126, 1.927], [5.118, 3.423, 10.288], [7.032, 5.273, 9.722], [4.353, 4.282, 5.282], [8.497, 4.935, 0.909], [1.304, 3.013, 3.003], [0.836, 1.773, 7.669], [3.698, 10.159, 4.179], [3.948, 7.452, 5.683], [6.13, 10.019, 6.405], [10.266, 1.848, 5.022], [8.199, 5.998, 3.275], [3.995, 9.825, 10.082], [7.829, 10.834, 0.762], [1.963, 6.821, 0.646], [9.38, 2.616, 7.721], [1.193, 7.665, 9.238], [2.735, 5.372, 3.199], [6.67, 9.363, 9.477], [8.497, 8.7, 2.988], [7.764, 0.149, 3.479], [1.499, 4.337, 9.187], [4.203, 2.994, 3.031], [8.901, 0.044, 8.654], [8.337, 7.684, 5.424], [9.906, 5.459, 5.629], [3.404, 2.431, 8.083], [3.221, 10.309, 7.342], [10.771, 6.804, 3.215], [1.591, 3.937, 5.714], [0.838, 7.806, 6.036], [7.239, 5.465, 7.017], [2.934, 4.16, 0.478], [2.77, 1.701, 10.583], [5.912, 7.506, 7.885], [0.257, 10.003, 8.161], [4.504, 1.251, 5.924], [4.633, 0.416, 1.736], [4.608, 7.427, 2.417], [4.168, 5.102, 8.149], [7.729, 3.845, 4.846], [0.014, 2.222, 10.456], [3.414, 8.071, 8.333], [9.526, 9.849, 5.637], [9.913, 1.086, 2.553]], "Zn": [[10.7, 3.808, 5.014], [9.996, 9.323, 9.575]], "Zr": [[5.903, 4.043, 3.779], [2.572, 1.173, 6.643], [7.259, 7.343, 9.665], [8.383, 2.08, 3.849], [10.05, 0.57, 6.877], [4.474, 1.102, 3.72], [1.435, 2.868, 1.017], [5.109, 6.059, 6.626], [0.723, 8.217, 1.793], [1.677, 8.897, 7.404], [7.544, 9.669, 4.996], [7.892, 3.968, 8.412], [7.387, 0.459, 9.752], [6.812, 3.884, 0.541], [5.104, 9.422, 8.119], [0.058, 6.136, 10.077], [6.742, 7.3, 2.621], [3.667, 5.782, 1.459], [0.771, 0.781, 3.792], [10.323, 8.109, 4.743]]}}, "structure_relaxed_by_dft": {"cubic_cell_side_angstrom": 10.842, "positions_angstrom": {"Nb": [[9.056, 10.259, 2.025], [3.212, 0.163, 0.594], [3.578, 3.699, 9.302], [2.683, 3.857, 4.316], [3.88, 8.334, 3.985], [9.776, 5.31, 2.121], [0.058, 3.015, 8.834], [2.989, 7.996, 10.161], [8.031, 5.741, 5.325], [6.196, 1.32, 6.59]], "O": [[5.947, 8.797, 3.908], [6.414, 2.984, 7.308], [10.192, 6.966, 0.799], [1.061, 10.794, 5.741], [1.916, 0.784, 1.944], [6.181, 1.942, 4.444], [10.23, 9.55, 0.653], [2.255, 8.04, 3.194], [6.054, 5.983, 4.659], [2.147, 9.307, 0.65], [0.069, 9.597, 3.265], [0.288, 4.599, 0.856], [7.975, 0.92, 5.911], [4.356, 6.86, 10.603], [5.799, 0.658, 8.399], [9.204, 7.447, 9.269], [2.561, 1.724, 4.608], [7.159, 2.947, 2.329], [7.619, 2.556, 9.96], [7.062, 7.567, 0.73], [9.775, 4.694, 8.993], [9.715, 3.807, 3.229], [5.634, 5.101, 1.918], [5.11, 3.335, 10.257], [6.975, 5.236, 9.698], [4.332, 4.25, 5.306], [8.479, 4.916, 0.888], [1.317, 3.04, 3.006], [0.825, 1.714, 7.668], [3.537, 10.154, 4.131], [3.901, 7.466, 5.687], [6.122, 9.983, 6.393], [10.255, 1.857, 5.019], [8.15, 5.983, 3.256], [3.999, 9.782, 10.034], [7.811, 10.789, 0.772], [1.949, 6.795, 0.618], [9.336, 2.609, 7.662], [1.212, 7.593, 9.16], [2.741, 5.381, 3.236], [6.679, 9.323, 9.446], [8.473, 8.674, 3.015], [7.748, 0.175, 3.436], [1.485, 4.255, 9.161], [4.184, 2.99, 3.034], [8.904, 0.047, 8.636], [8.189, 7.676, 5.414], [9.87, 5.643, 5.519], [3.402, 2.41, 8.03], [3.218, 10.239, 7.327], [10.759, 6.767, 3.164], [1.526, 4.015, 5.728], [0.896, 7.76, 5.912], [7.188, 5.445, 7.016], [2.943, 4.158, 0.483], [2.772, 1.713, 10.524], [5.904, 7.471, 7.869], [0.281, 9.899, 8.093], [4.492, 1.161, 5.877], [4.662, 0.403, 1.704], [4.611, 7.418, 2.412], [4.132, 5.085, 8.174], [7.708, 3.846, 4.865], [10.835, 2.177, 10.452], [3.443, 7.99, 8.293], [9.508, 9.767, 5.611], [9.918, 1.093, 2.539]], "Zn": [[10.611, 3.868, 5.016], [9.966, 9.281, 9.522]], "Zr": [[5.872, 4.027, 3.765], [2.571, 1.14, 6.638], [7.234, 7.306, 9.621], [8.372, 2.088, 3.848], [10.022, 0.526, 6.837], [4.445, 1.096, 3.688], [1.428, 2.861, 1.014], [5.036, 6.051, 6.646], [0.718, 8.2, 1.773], [1.708, 8.796, 7.334], [7.523, 9.67, 4.966], [7.848, 3.938, 8.382], [7.372, 0.458, 9.733], [6.777, 3.881, 0.544], [5.101, 9.393, 8.095], [0.051, 6.105, 10.018], [6.72, 7.326, 2.615], [3.638, 5.788, 1.485], [0.795, 0.762, 3.789], [10.224, 7.957, 4.745]]}}, "run_times": ["melt and quench on the learned potential PET-MAD-S 1.6 (with VASP's single points, to correct its pressure), 6 runs (99 to 101 atoms): 3,876 to 4,420 s each on 4 vCPUs (Intel Xeon).", "r²SCAN+rVV10 relaxation in VASP, 6 runs (99 to 101 atoms): 805 to 2,054 s each on 16 vCPUs (AMD EPYC, Intel Xeon).", "r²SCAN response to a field in VASP, 4 runs (99 to 101 atoms): 2,154 to 3,118 s each on 16 vCPUs (AMD EPYC).", "r²SCAN+rVV10 force constants in VASP, 4 runs (99 to 101 atoms): 736 to 1,153 s each on 16 vCPUs (AMD EPYC, Intel Xeon).", "r²SCAN+rVV10 elastic constants in VASP, 5 runs (99 to 101 atoms): 1,591 to 2,805 s each on 16 vCPUs (AMD EPYC, Intel Xeon).", "HSE06 levels in VASP, 4 runs (99 to 101 atoms): 167 to 320 s each on 16 vCPUs (AMD EPYC).", "r²SCAN optical spectrum in VASP, 4 runs (99 to 101 atoms): 856 to 1,128 s each on 16 vCPUs (AMD EPYC).", "r²SCAN+rVV10 elastic constants in VASP, with no result: 2,356 s on 16 vCPUs (AMD EPYC)."]}